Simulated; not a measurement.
{"formula": "NbFe2Ru", "space_group": "F-43m", "property": "magnetic ground state among collinear orders", "method": {"name": "r²SCAN", "program": "dft", "known_error": "On metals of V to Ni other than oxides and halides in our tests, it told rightly whether a magnet has a net moment or is an antiferromagnet in 82 of 96, made strong magnets' net moments 14% too large on average, and gave moments to 13 of 22 that have no magnetic order. Its competing phases and elements may have used any of our builds. Put on one zero, their energies agreed within 0.13 meV per atom in nine of ten, but about one magnetic run in fifty ended in another state."}, "notes": ["The moments are spins alone, and a site's is that within a sphere whose radius is about 0.4 of its atom's shortest bond.", "A label such as Fe1 counts that element's sites, in the structure's order.", "The polarisation is averaged over about 0.1 eV.", "Moments that are too large can reverse the polarisation's sign, as they do in iron.", "r²SCAN puts the magnetic metals Cr, Fe and Co too low in energy beside many of their compounds, so one that has been made can seem unstable, most of all where that element is among its competing phases.", "In our tests r²SCAN made most magnetic metals' net moments too large, a few by over half. A weak moment can be several times too large, and even a large one may not be real."], "caution": "Some of these results are doubtful; see the notes after them.", "values": {"magnetic_order": "ferromagnetic", "kind_of_order_is_decided_in_this_method": true, "net_moment_μB_per_formula_unit": 5.05, "magnetisation_T": 1.06, "site_moments_μB": {"Nb": -0.37, "Fe1": 3.15, "Fe2": 2.12, "Ru": 0.61}, "spin_polarisation_at_fermi_level_percent": 18, "list_of_orders": [{"order": "parallel spins", "energy_meV_per_magnetic_atom": 0}, {"order": "spins opposed in 1/4 of the Fe1–Fe2 pairs at 2.62 Å, half of the Fe2–Fe2 pairs at 4.28 Å and 7/12 of the Fe1–Fe2 pairs at 5.01 Å", "energy_meV_per_magnetic_atom": 155}, {"order": "spins opposed in 1/4 of the Fe1–Fe2 pairs at 2.62 Å, half of the Fe2–Fe2 pairs at 4.28 Å and 3/4 of the Fe1–Fe2 pairs at 5.01 Å", "energy_meV_per_magnetic_atom": 165}, {"order": "spins opposed in all of the Fe1–Fe2 pairs at 2.62 Å, none of the Fe2–Fe2 pairs at 4.28 Å and all of the Fe1–Fe2 pairs at 5.01 Å", "energy_meV_per_magnetic_atom": 500}]}, "structure": {"cell": {"a": 6.048}, "sites": [["Nb", "4a", 0, 0, 0], ["Fe", "4b", 0.5, 0.5, 0.5], ["Fe", "4c", 0.25, 0.25, 0.25], ["Ru", "4d", 0.75, 0.75, 0.75]], "relaxed_in": "r²SCAN", "starting_structure": "a calculated one from the Open Quantum Materials Database"}, "ground_state": {"method": "r²SCAN", "program": "dft", "energy_above_hull_meV_per_atom": 69}, "notes_on_the_results": {"notes": ["By their coarse meshes of k-points, the list's energies can be several meV off.", "The opposed moments on Nb are too small to count in the order's name, and over 0.5 μB they would make it ferrimagnetic.", "This is the lowest state found from 16 collinear starts. The list's distances and energies, per Fe, are from rougher runs with fewer k-points, on the structure relaxed from parallel spins. With the two compared states relaxed and with the full k-points, the best other state (spins opposed in 1/4 of the Fe1–Fe2 pairs at 2.62 Å, half of Fe2–Fe2 at 4.28 Å and 3/4 of Fe1–Fe2 at 5.01 Å) lies 151 meV per Fe higher. The list leaves out further states, from +191 up."]}}